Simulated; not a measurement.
{"formula": "VO", "space_group": "Pmmn", "property": "phonon spectrum", "method": {"name": "harmonic phonons by finite displacements in r²SCAN+U", "program": "The DFT code for the forces and phonopy 4.13 for the interpolation, with our own scripts for the force constants and sums", "known_error": "In our tests of r²SCAN on magnetic insulators, mostly with a U, the highest optical frequency at Γ, without any longitudinal shift, was typically 1% from the measured one and at worst 35% (17 crystals), and the entropy, which lacks the spins' part, up to 22% too low (4)."}, "notes": ["The force constants are from frozen waves at 15 distinct wavevectors, on a superlattice that is at least 10 Å across.", "The LO–TO splitting is from Born charges and ε∞ found by perturbation theory with PBEsol+U, on the crystal as relaxed in PBEsol+U, with a U of 2.4 eV on V, so the longitudinal modes and the highest frequency are less sure than the rest.", "The optical frequencies at Γ are without the shift of the longitudinal modes.", "The sums over the modes are given whether or not the crystal survives to each temperature, and leave out anharmonicity, thermal expansion and the spins' part.", "An instability between the calculated wavevectors could be missed, as could a weak one to a uniform strain.", "The Debye temperature is that of a Debye spectrum with the same mean frequency, and can lie far from the usual one, which rests on the sound waves.", "The dispersion's lines are in the reciprocal axes of the conventional cell, and run from Γ up to the wave that doubles the primitive cell. A point with * is interpolated, which is least sure for the lowest branches, and can make a real mode imaginary. At ζ = 0 the longitudinal modes have their shift for that direction.", "Wavevectors q are in the reciprocal axes of the conventional cell.", "The remaining notes are on the crystal's structure and ground state.", "A non-collinear magnetic order, of which none was calculated, may be lower.", "In our tests on oxides, the gap in r²SCAN with a U missed measured ones by 0.5 eV on average, and was about as often too wide as too narrow.", "r²SCAN+U can choose the wrong magnetic order, or give one to a crystal that really has none."], "caution": "The crystal's structure or ground state is in some doubt; see the notes after the results.", "values": {"has_imaginary_modes": false, "highest_frequency_cm-1": 613, "optical_frequencies_at_gamma_cm-1": [197, 211, 272, 411, 412, 449, 453, 462, 472], "highest_longitudinal_frequency_at_gamma_cm-1": 613, "frequencies_at_zone_boundary_cm-1": {"q = (0, 1/2, 0)": [137, 137, 139, 139, 282, 282, 401, 401, 462, 462, 521, 521], "q = (0, 0, 1/2)": [148, 229, 241, 243, 273, 283, 419, 441, 442, 463, 494, 514], "q = (1/2, 0, 1/2)": [181, 181, 194, 194, 293, 293, 439, 439, 445, 445, 451, 451], "q = (1/2, 0, 0)": [183, 183, 236, 236, 332, 332, 431, 431, 434, 434, 535, 535], "q = (1/2, 1/2, 1/2)": [203, 203, 249, 249, 290, 290, 433, 433, 434, 434, 490, 490], "q = (0, 1/2, 1/2)": [238, 238, 250, 250, 322, 322, 433, 433, 444, 444, 509, 509], "q = (1/2, 1/2, 0)": [244, 244, 257, 257, 350, 350, 426, 426, 431, 431, 542, 542]}, "dispersion_cm-1": {"(ζ, 0, 0)": {"ζ = 0": [0, 0, 0, 197, 211, 272, 411, 412, 449, 453, 472, 614], "ζ = 1/8*": [53, 77, 109, 218, 221, 267, 416, 416, 449, 451, 483, 612], "ζ = 1/4*": [100, 146, 206, 233, 250, 273, 424, 427, 440, 450, 502, 602], "ζ = 3/8*": [142, 202, 221, 243, 287, 323, 430, 430, 434, 441, 514, 573], "ζ = 1/2": [183, 183, 236, 236, 332, 332, 431, 431, 434, 434, 535, 535]}, "(0, ζ, 0)": {"ζ = 0": [0, 0, 0, 197, 211, 272, 411, 412, 453, 462, 472, 572], "ζ = 1/8*": [32, 33, 79, 194, 210, 280, 410, 410, 457, 462, 471, 570], "ζ = 1/4*": [67, 68, 147, 184, 208, 297, 406, 406, 462, 467, 470, 562], "ζ = 3/8*": [103, 105, 162, 165, 239, 303, 402, 403, 462, 463, 492, 546], "ζ = 1/2": [137, 137, 139, 139, 282, 282, 401, 401, 462, 462, 521, 521]}, "(0, 0, ζ)": {"ζ = 0": [0, 0, 0, 197, 211, 272, 412, 449, 453, 462, 472, 553], "ζ = 1/8*": [47, 82, 101, 206, 226, 268, 428, 445, 451, 462, 472, 552], "ζ = 1/4": [92, 155, 186, 226, 254, 256, 435, 447, 457, 460, 470, 545], "ζ = 3/8*": [130, 211, 240, 244, 247, 278, 424, 443, 448, 466, 483, 528], "ζ = 1/2": [148, 229, 241, 243, 273, 283, 419, 441, 442, 463, 494, 514]}}, "density_of_states": {"bin_width_cm-1": 40, "percent_of_modes": [0, 0, 1, 3, 8, 14, 12, 10, 1, 0, 18, 18, 9, 4, 1, 0]}, "mean_frequency_cm-1": 347, "mean_frequency_by_element_cm-1": {"V": 260, "O": 435}, "debye_temperature_of_the_mean_frequency_K": 667, "widest_gap_cm-1": 51, "branch_groups": [{"branches": 6, "range_cm-1": [0, 350], "kinetic_energy_percent": {"V": 89, "O": 11}}, {"branches": 6, "range_cm-1": [401, 613], "kinetic_energy_percent": {"O": 89, "V": 11}}], "zero_point_energy_meV_per_atom": 64.6, "vibrational_free_energy_meV_per_atom": {"50 K": 65, "100 K": 64, "200 K": 57, "298 K": 44, "600 K": -35, "1000 K": -196}, "vibrational_entropy_J_per_K_mol_atoms": {"50 K": 0.4, "100 K": 2.6, "200 K": 10.0, "298 K": 17.0, "600 K": 32.2, "1000 K": 44.5}, "isochoric_heat_capacity_J_per_K_mol_atoms": {"50 K": 1.2, "100 K": 6.2, "200 K": 15.2, "298 K": 19.6, "600 K": 23.4, "1000 K": 24.4}, "isochoric_specific_heat_at_298_K_J_per_g_K": 0.584, "mean_on_site_force_constant_N_per_m": {"V": 226, "O": 186}, "rms_displacement_along_one_axis_at_298_K_Å": {"V": 0.059, "O": 0.067}, "rms_displacement_along_one_axis_at_0_K_Å": {"V": 0.038, "O": 0.052}, "rms_displacement_by_axis_at_298_K_Å": {"V": {"a": 0.056, "b": 0.059, "c": 0.061}, "O": {"a": 0.066, "b": 0.067, "c": 0.068}}}, "measured": ["Measured on VO (Fm-3m): Debye temperature 614 K.", "Measured on VO (Fm-3m): heat capacity 45.5 J/(mol K) (298.15 K).", "Measured on VO (Fm-3m): heat capacity 10.86 cal/(mol K), or 22.72 J/(K·mol of atoms) (298 K).", "Measured on VO (Fm-3m): heat capacity 10.86 cal/(mol K) (298 K).", "Measured on VO (B1, Fm-3m): standard entropy 38.9 J/(mol K) (298 K).", "Measured on VO (Fm-3m): standard entropy 39 J/(mol K), or 19.5 J/(K·mol of atoms) (298 K, quoted from the tables of Robie).", "Measured on VO (B1, Fm-3m): standard entropy 19.4 J/(K·mol of atoms) (298 K)."], "structure": {"origin_choice": 2, "cell": {"a": 3.149, "b": 4.299, "c": 2.958}, "sites": [["V", "2a", 0.25, 0.25, 0.2146], ["O", "2b", 0.25, 0.75, 0.2818]], "relaxed_in": "r²SCAN+U (U = 1 eV on V)", "starting_structure": "a calculated one from the Materials Project"}, "ground_state": {"method": "r²SCAN+U", "program": "dft", "energy_above_hull_meV_per_atom": 0, "magnetic_order": "antiferromagnetic"}, "notes_on_the_results": {"notes": ["The zone's boundary is listed only where a wave doubles the cell. The softest mode there has 76% of its kinetic energy on V and 24% on O, and moves the atoms mostly along a.", "The forces are those of its calculated antiferromagnetic order at 0 K.", "The remaining notes are on the crystal's structure and ground state.", "The crystal's relaxation began in space group C2/m with 4 atoms in the primitive cell, and ended within 0.03 Å of the higher symmetry of space group Pmmn.", "The lowest calculated mixture of competing phases rests on the fitted energy of V, with which that metal's compounds are usually off by 0.1 eV for each of its atoms, and seldom by over 0.3. Alloys and other metal-rich compounds of V are left out in r²SCAN+U, and one of them might lower the mixture."]}, "run_times": {"this_property": ["r²SCAN+U single point (8 atoms, 384 k-points, spin-polarised): 11 s on 4 vCPUs (AMD EPYC).", "r²SCAN+U single point, 38 runs (spin-polarised): from 9 s (8 atoms, 384 k-points) to 72 s (32 atoms, 96 k-points) on 16 vCPUs, summing to 20 min.", "PBEsol+U single point, 3 runs (spin-polarised): from 9 s (16 atoms, 60 k-points) to 18 s (16 atoms, 288 k-points) on 4 vCPUs (AMD EPYC), summing to 36 s.", "PBEsol+U relaxation (16 atoms, 60 k-points, spin-polarised, 8 steps): 18 s on 4 vCPUs (AMD EPYC).", "PBEsol+U single point with band energies, 3 runs (8 atoms, 490 k-points, spin-polarised): from 7 s (bands at 7 k-points) to 24 s (bands at 151 k-points) on 4 vCPUs (AMD EPYC), summing to 39 s.", "PBEsol+U DFPT permittivity and Born charges with their ground state (8 atoms, 200 k-points, 800-point k-mesh for the field's response in a reduced basis, 1,120-point k-mesh for the sum of the electric susceptibility, spin-polarised): 94 s on 16 vCPUs (AMD EPYC).", "phonopy, phonon spectrum and thermal properties from given force constants (4 atoms): 2 s on 4 vCPUs (AMD EPYC).", "phonopy, phonon density of states from given force constants (4 atoms): 2 s on 4 vCPUs (AMD EPYC).", "phonopy, phonon dispersion from given force constants (4 atoms): 1 s on 4 vCPUs (AMD EPYC).", "Together these used 5.9 vCPU-hours."]}}